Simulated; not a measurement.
{"formula": "Na4Sc3AlS8", "space_group": "R-3m", "property": "relaxed structure and formation energy", "method": {"name": "r²SCAN", "program": "dft", "known_error": "On compounds other than oxides and halides in our tests, it missed measured formation enthalpies by 0.06 eV per atom and volumes by 1.6% on average. Its competing phases and elements may have used any of our builds. Put on one zero, their energies agreed within 0.13 meV per atom in nine of ten, but about one magnetic run in fifty ended in another state."}, "notes": ["A learned potential took the relaxation's first steps, and DFT finished it. No distortion of lower symmetry was looked for, except any that an order of spins or orbitals brings, so the crystal may be unstable against one.", "The hull is built from a list of measured and predicted phases of these elements, in the same method. Most of those were relaxed by a learned potential and then loosely by DFT, which in a few left the potential's cell as it was.", "In our tests the cohesive energies of 22 transition metals missed by 0.4 eV per atom on average, and a compound carries its elements' errors in proportion.", "A label such as Na1 counts that element's sites, in the structure's order.", "The formation energy is relative to bcc Na, hcp Sc (ferromagnetic in r²SCAN, unlike the real metal; the moments lower that metal by about 40 meV per Sc atom), fcc Al and orthorhombic S₈.", "Our list of phases has no other structure of this formula, so none was compared.", "The gap in r²SCAN is typically 20 to 30% too narrow, by our tests."], "caution": "Some of these results are doubtful; see the notes after them.", "values": {"formation_energy_eV_per_atom": -1.838, "energy_above_hull_meV_per_atom": 31, "cohesive_energy_eV_per_atom": 4.56, "band_gap_eV": 1.87, "density_g_per_cm3": 2.7, "volume_Å3_per_atom": 19.61, "magnetic_order": "none", "dimensions_of_bonding": 3, "is_polar": false, "nearest_neighbours_Å": {"Al–S": 2.49, "Sc–S": 2.58, "Na–S": 2.83}, "neighbours": {"Na1": "6 S at 2.92 Å [NaS₆ octahedron, angles 83 to 97°]", "Na2": "6 S at 2.83 Å [NaS₆ octahedron, angles 78 to 102°]", "Sc": "6 S (2 at 2.58 and 4 at 2.59 Å) [ScS₆ octahedron, angles 84 to 96°]", "Al": "6 S at 2.49 Å [AlS₆ octahedron]", "S1": "3 Sc at 2.58 Å and 3 Na at 2.83 Å", "S2": "1 Al at 2.49 Å, 2 Sc at 2.59 Å and 3 Na (2 at 2.83 and 1 at 2.92 Å)"}, "shortest_distances_of_other_pairs_Å": {"Na–Na": 3.72, "Sc–Sc": 3.72, "Sc–Al": 3.72, "Na–Sc": 3.92, "Na–Al": 3.92}, "lowest_mixture_of_other_formulas": [{"formula": "NaScS2", "space_group": "R-3m", "share_of_atoms": 0.75, "formation_energy_eV_per_atom": -2.018, "structure_is_from": "the Materials Project"}, {"formula": "NaAlS2", "space_group": "I-42d", "share_of_atoms": 0.25, "formation_energy_eV_per_atom": -1.421, "structure_is_from": "OQMD"}], "energy_above_that_mixture_meV_per_atom": 31}, "structure": {"cell": {"a": 7.431, "c": 19.677}, "sites": [["Na", "3a", 0, 0, 0], ["Na", "9e", 0.5, 0, 0], ["Sc", "9d", 0.5, 0, 0.5], ["Al", "3b", 0, 0, 0.5], ["S", "6c", 0, 0, 0.2394], ["S", "18h", 0.1602, 0.8398, 0.5706]], "relaxed_in": "r²SCAN", "before_relaxation": {"source": "a calculated one from the Alexandria database", "space_group": "R-3m", "cell": {"a": 7.456, "c": 19.863}, "sites": [["Na", "3a", 0, 0, 0], ["Na", "9e", 0.5, 0, 0], ["Sc", "9d", 0.5, 0, 0.5], ["Al", "3b", 0, 0, 0.5], ["S", "6c", 0, 0, 0.2389], ["S", "18h", 0.1602, 0.8398, 0.5702]]}}, "notes_on_the_results": {"notes": ["Through its 6 S, Na1 shares edges with 6 Na and 6 Sc, and corners with 6 Al. Through its 6 S, Na2 shares edges with 6 Na, 4 Sc and 2 Al, and corners with 6 Sc. Through its 6 S, Sc shares edges with 6 Na, 4 Sc and 2 Al, and corners with 6 Na. Through its 6 S, Al shares edges with 6 Na and 6 Sc, and corners with 6 Na.", "No moments survive from a start with parallel spins.", "Whether the band gap is direct is left open, since the calculated cell is nearly 4 copies of a smaller one, whose bands it folds together."]}, "run_times": {"relaxation_and_ground_state": ["The learned potential PET-MAD, first guess at the structure, which DFT may not use (16 atoms): 11 s on 4 vCPUs (AMD EPYC).", "r²SCAN single point, 2 runs (16 atoms): 15 s (5×5×5 k-mesh) and 17 s (3×3×3 k-mesh, spin-polarised) on 4 vCPUs (Intel Xeon).", "r²SCAN relaxation (16 atoms, 3×3×3 k-mesh, 5 steps): 19 s on 4 vCPUs (Intel Xeon).", "r²SCAN single point with band energies, 2 runs (16 atoms, 3×3×3 k-mesh): 6 s (bands at 3 k-points) and 18 s (bands at 32 k-points) on 4 vCPUs (Intel Xeon).", "Together these used 5.7 vCPU-minutes."]}}